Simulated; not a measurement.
{"formula": "Ba3P6O6N8", "space_group": "P-3", "property": "point defect", "of": {"defect": "O vacancy"}, "method": {"name": "r²SCAN supercell at one k-point, searched from several starting structures in PBEsol, corrected for its size, and set against HSE06's band edges", "program": "VASP 6.6.1, with our DFT code for the band edges and the permittivity, and pydefect 0.10.1 for the correction", "known_error": "Seven anion vacancies' levels were 0.6 eV from measured ones on average; formation energies were 0.5 eV off for Schottky and Frenkel pairs, nearly all in halides, and a like calculation of neutral oxygen vacancies was 0.8 eV off."}, "notes": ["Charges from +2 to −4 were calculated, in a supercell of 69 atoms whose images lie 9.8 Å apart. There, at one mean-value k-point, away from Γ, VASP relaxed 14 defect structures with PBEsol, and then, with r²SCAN, the best at each charge that the defect held. A relaxation stops, often at its first step in the second functional, once it is predicted to gain under 4 meV more in the first or 8 meV in the second, and that gain is counted. One that runs out of steps may have up to 50 meV left. The size correction (after Kumagai and Oba) uses a static permittivity of 9.9 to 11.0 by axis.", "The remaining notes are on the crystal's structure and ground state.", "The gap in r²SCAN is typically 20 to 30% too narrow, by our tests."], "caution": "Some of these results are doubtful; see the notes after them.", "values": {"host_band_gap_eV": 6.03, "stable_charges": [2, 1, 0], "further_charges_may_be_stable": true, "transition_levels": [{"charges": "+2/+1", "above_valence_band_eV": 0.54, "below_conduction_band_eV": 5.49}, {"charges": "+1/0", "above_valence_band_eV": 1.12, "below_conduction_band_eV": 4.91}], "formation_energy_with_fermi_level_at_valence_band_top_eV": {"+2": -0.62, "+1": -0.09, "0": 1.03}, "formation_energy_with_fermi_level_in_mid_gap_eV": 1.03, "growth_for_these_energies": {"chemical_potentials_from_elements_at_0_K_eV": {"O": -3.84}, "in_equilibrium_with": ["solid Ba₃P₁₄ from the Materials Project", "solid BaP₁₀ from the Materials Project", "solid Ba₃(PO₄)₂ from the Materials Project"]}, "unpaired_electrons": {"+2": 0, "+1": 1, "0": 0}}, "structure": {"cell": {"a": 7.419, "c": 6.333}, "sites": [["Ba", "1a", 0, 0, 0], ["Ba", "2d", "1/3", "2/3", 0.1146], ["P", "6g", 0.1763, 0.4002, 0.6027], ["O", "6g", 0.0772, 0.3679, 0.8211], ["N", "2d", "1/3", "2/3", 0.5724], ["N", "6g", 0.0229, 0.3283, 0.4019]], "relaxed_in": "r²SCAN", "starting_structure": "a measured one from the Crystallography Open Database"}, "ground_state": {"method": "r²SCAN", "program": "our DFT code", "energy_above_hull_meV_per_atom": 0, "magnetic_order": "none"}, "notes_on_the_results": {"notes": ["Aligned by the mean electrostatic potential, HSE06's valence-band top lies 0.64 eV below r²SCAN's, and its conduction-band bottom 0.28 eV above r²SCAN's, whose gap is 5.11 eV with the supercell's settings. Unless it is said below, a deep level stays put while those edges move, so its depth changes by that edge's shift.", "At a charge of +2, its nearest P (at first 1.53 Å away) moves about 0.45 Å outwards. At a charge of +1, with one unpaired electron and 85% of the atoms' spin on one P and three N, its nearest P (at first 1.53 Å away) moves about 0.1 Å outwards. At a charge of 0, its nearest P (at first 1.53 Å away) moves about 0.1 Å inwards. At a charge of −2, one P atom nearby moves 1.1 Å, and then has 2 N at 1.70 to 1.77 Å. At a charge of −4, one P atom nearby moves 1.3 Å, and then has 1 N at 1.71 Å.", "By these energies the crystal can't form from N₂ and O₂ at 1000 K and 1 bar (−1.03 eV for N and −1.10 eV for O), so the growth that needs the least of those gases is taken, whether or not it is the best.", "The following capture's numbers are only for information, and aren't settled, since the energy of one of its two charges isn't. At a charge of −2 the defect can capture a hole from the valence-band top, which frees 4.29 eV. The atoms then move, by 2.8 amu^½ Å in mass-weighted distance, and give 0.91 eV to phonons, so the emission peaks at 3.37 eV. Of that relaxation, 0.38 eV is the correction for the cell's size, mostly for the ions' polarisation beyond it. The motion and its forces are only those within the cell. By the forces that set off that motion, the phonons' mean energy is 75 meV, and so the Huang–Rhys factor is 12. That makes the band 0.62 eV wide at half its height in the cold, and 0.65 eV at 300 K. The two states' parabolas cross 3.1 eV up, which is the classical barrier to capture without light. Any error in HSE06's gap passes into these energies. This capture is at the level (−1/−2), 4.29 eV above the valence-band top and 1.74 eV below the conduction-band bottom. That isn't among the levels above, since the state at a charge of −1 misses being stable by 0.04 eV where it comes nearest. In that state, with one unpaired electron and 54% of the atoms' spin on one P, its nearest P (at first 1.53 Å away) moves about 0.15 Å inwards.", "At a charge of −4 the defect has more electrons than its kind usually holds. The extra electrons may be trapped on the host's atoms beside it, and no run shows whether they would be lower if trapped far away.", "At a charge of −2, but for the move of the conduction-band bottom to HSE06's, electrons are bound hardly more deeply than in the perfect crystal, if at all, and may lie on the host. So that charge isn't counted. At a charge of −4, but for the move of the conduction-band bottom to HSE06's, electrons are bound hardly more deeply than in the perfect crystal, if at all, and may lie on the host. So that charge isn't counted. With the Fermi level at the conduction-band bottom, N on O's site and a distant vacancy of N together cost 1.7 eV less, so there this vacancy may turn into such a pair. At a charge of +2, the P that has lost its O may regain a fourth bond by sharing an anion from nearby. Two thirds of such vacancies relaxed to that form in our runs, but no starting structure had it, and this one may have missed it. Of eight that missed it and were repeated in a larger supercell, two reached it there, in zircon-type YVO₄ and ScVO₄, and their energies fell by 1.7 and 1.0 eV. So here the energy at +2 may be too high, and a level too low or missing. Whether a charge more negative than 0 is stable isn't known, since that turns on an energy that this method can't give.", "These numbers aren't settled, and are only for information. With the Fermi level at the valence-band top, the formation energy came out at 5.39 eV at a charge of −1, 9.68 eV at −2, 15.52 eV at −3 and 20.70 eV at −4. Counted from the valence-band top, the runs put the level (0/−2) at 4.32 eV and the level (−2/−4) at 5.51 eV.", "With the Fermi level less than 0.31 eV above the valence-band top its energy is below zero, so it would form until it had pushed the Fermi level back.", "The level (+2/+1) lies inside r²SCAN's own valence band, and would leave the gap if it moved with that edge to HSE06's. Only the nearest neighbours are listed, so longer bonds may be left out. HSE06 often makes so wide a gap too narrow, by a few tenths of an eV or, in the widest, by over 2 eV, so levels may lie further from one edge or both than is given, and one just inside the true gap may be missed. The edges' error also passes into the formation energies of charged states, and of those with a shallow or localised carrier."]}, "run_times": {"this_property": ["Our DFT code, r²SCAN single point (23 atoms, 36 k-points): 11 s on 4 vCPUs (AMD EPYC).", "Our DFT code, HSE06 single point with band energies (23 atoms, 18 k-points, bands at 2 k-points): 61 s on 16 vCPUs (AMD EPYC).", "Our DFT code, r²SCAN single point with band energies (23 atoms, 80 k-points, bands at 4 k-points): 15 s on 4 vCPUs (AMD EPYC).", "Our DFT code, r²SCAN DFPT Γ-point phonons, permittivity and Born charges with their ground state (23 atoms, 36 k-points, further k-points of its own for the field's response): 33 s on 16 vCPUs (AMD EPYC).", "pydefect, finite-size charge corrections, 20 runs: 2 to 3 s each on 4 vCPUs, summing to 46 s.", "Its runs, timed or not, include those on the perfect crystal, and any on an element, but not those behind its hull of competing phases."]}}